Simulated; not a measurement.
{"formula": "SrGdAuTe3", "space_group": "Cmcm", "property": "orbital make-up of the electronic states", "method": {"name": "r²SCAN+rVV10, with Löwdin's projections of the states", "program": "our DFT code", "known_error": "In our tests on 61 crystals, our DFT code and VASP agreed within 0.05 eV on a centre and 1 point on a share nine times in ten, but another choice of orbitals often changes a share by 10 to 60% of itself, and typically moves a centre by 0.1 eV, or by 0.3 for an early metal's d and 0.7 for a metal's p."}, "notes": ["Our DFT code projects the states on free atoms' orbitals, made orthogonal by Löwdin's method, and our own script averages over energy, so counts and shares are approximate.", "A shell's centre is the mean energy of the middle 80% of its filled states, over all its element's atoms, and its marks are the means around their 10% and 90% points. Its count includes its share of the bonds, so a formally empty shell has one too.", "r²SCAN puts Gd's filled 4f states about 3 eV too high, and its empty ones too low.", "Energies are from the valence-band top, and states are counted down to −12 eV, or −17 for Gd 5d, Te 5s and Te 5p. A shell may have gaps between its marks, so its centre is a mean and needn't be a level. Weight in a distant band can pull a mark far out, and the centre too.", "The shares of the highest filled and the lowest empty state are means over any states that are degenerate with them. Those within 0.3 eV can differ, since a flatter band nearby can outweigh that state.", "The rest of the states lies in shells that aren't named, such as most elements' outer s, or in no orbital, as between the atoms. Most metals' empty p shells aren't projected on, so their neighbours' counts and shares take in part of that weight.", "The empty d shell of Sr is projected on for the shares, and not for the counts.", "The d shells of Sr and Gd are wide enough to take in part of the neighbours' states, so their weight in the filled states can be too high.", "These states are calculated without spin–orbit coupling, which would split Au 5d, Gd 4f and Te 5p.", "The remaining notes are on the crystal's structure and ground state.", "Without spin–orbit coupling, a narrow gap in r²SCAN+rVV10 of a compound of Sb, Te, Hg or Tl can be too wide as well as too narrow.", "With spin–orbit coupling a gap in r²SCAN+rVV10 is usually too narrow, so it needn't be nearer the real one than the gap without.", "r²SCAN+rVV10 can choose the wrong magnetic order, or give one to a crystal that really has none."], "caution": "The crystal's structure or ground state is in some doubt; see the notes after the results.", "structure": {"cell": {"a": 4.373, "b": 14.658, "c": 11.388}, "sites": [["Sr", "4c", 0, 0.2371, 0.25], ["Gd", "4a", 0, 0, 0], ["Au", "4c", 0, 0.5325, 0.25], ["Te", "4c", 0, 0.9119, 0.25], ["Te", "8f", 0, 0.3549, 0.5567]], "relaxed_in": "r²SCAN+rVV10", "starting_structure": "a calculated one from the Alexandria database"}, "values": {"filled_shells": {"Gd 5d": {"electrons_per_atom": 2.0, "centre_eV": null, "lower_mark_eV": null, "upper_mark_eV": -1.2}, "Gd 4f": {"electrons_per_atom": 7.1, "centre_eV": -5.68, "lower_mark_eV": -5.7, "upper_mark_eV": -5.6}, "Au 5d": {"electrons_per_atom": 9.8, "centre_eV": -4.34, "lower_mark_eV": -5.1, "upper_mark_eV": -2.0}, "Te 5s": {"electrons_per_atom": 1.8, "centre_eV": -11.24, "lower_mark_eV": -11.7, "upper_mark_eV": -8.8}, "Te 5p": {"electrons_per_atom": 4.8, "centre_eV": -2.67, "lower_mark_eV": -4.9, "upper_mark_eV": -1.0}}, "shares_within_0.3_eV_of_the_valence_band_top_percent": {"Te 5p": 75, "Au 5d": 13, "Gd 4f": 4, "Sr 4d": 3, "Gd 5d": 3, "the rest": 2}, "shares_within_0.3_eV_of_the_conduction_band_bottom_percent": {"Gd 5d": 63, "Sr 4d": 14, "Te 5p": 8, "Gd 4f": 5, "Au 5d": 2, "Te 5s": 1, "the rest": 7}, "shares_of_the_highest_filled_state_percent": {"Te 5p": 80, "Au 5d": 12, "Gd 4f": 5, "Sr 4d": 2, "the rest": 1}, "shares_of_the_lowest_empty_state_percent": {"Gd 5d": 62, "Sr 4d": 17, "Te 5p": 6, "Gd 4f": 4, "Au 5d": 3, "Te 5s": 1, "the rest": 8}}, "ground_state": {"method": "r²SCAN+rVV10", "program": "our DFT code", "energy_above_hull_meV_per_atom": 4, "magnetic_order": "antiferromagnetic", "kind_of_order_is_decided_in_this_method": false}, "notes_on_the_results": {"notes": ["Part of Gd 5d lies far down, among the s bands, which pull its lower mark down to −9.7 eV, and can pull its centre too, which comes out at −3.25 eV, so neither is given as a value.", "The remaining notes are on the crystal's structure and ground state.", "The magnetic order is undecided, since the lowest states are too close to rank with confidence.", "The gap depends on the order: in r²SCAN+rVV10 and on the same k-points, another state, with a net moment of 7.0 μB per formula unit, has a gap that is 0.17 eV narrower."]}, "run_times": {"this_property": ["Our DFT code, r²SCAN+rVV10 single point with density of states, 2 runs (12 atoms, 147 k-points, 845-point k-mesh for the density of states, spin-polarised): 2.1 to 5.3 min each on 16 vCPUs.", "Of these, the runs added for the analysis of the shells (methods run: r²SCAN+rVV10) used 34 vCPU-minutes.", "Of these, the runs added for the analysis of the band edges (methods run: r²SCAN+rVV10) used 85 vCPU-minutes.", "A calculation may also rest on runs that weren't added for it."]}}